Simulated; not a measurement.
{"formula": "BaLa3Te4", "space_group": "Cmmm", "property": "orbital make-up of the electronic states", "method": {"name": "r²SCAN+rVV10, with Löwdin's projections of the states", "program": "our DFT code", "known_error": "In our tests on 61 crystals, our DFT code and VASP agreed within 0.05 eV on a centre and 1 point on a share nine times in ten, but another choice of orbitals often changes a share by 10 to 60% of itself, and typically moves a centre by 0.1 eV, or by 0.3 for an early metal's d and 0.7 for a metal's p."}, "notes": ["Our DFT code projects the states on free atoms' orbitals, made orthogonal by Löwdin's method, and our own script averages over energy, so counts and shares are approximate.", "A shell's centre is the mean energy of the middle 80% of its filled states, over all its element's atoms, and its marks are the means around their 10% and 90% points. Its count includes its share of the bonds, so a formally empty shell has one too.", "Energies are from the Fermi level, and states are counted down to −12 eV, or −17 for Ba 5p, La 5d, Te 5s and Te 5p. A shell may have gaps between its marks, so its centre is a mean and needn't be a level. Weight in a distant band can pull a mark far out, and the centre too.", "Densities of states are of both spins, and are converged to about 5%, except beside narrow peaks and in dips. Those at the Fermi level are averaged over about 0.1 eV, so beside a steep edge they take in its tail.", "The rest of the states lies in shells that aren't named, such as most elements' outer s, or in no orbital, as between the atoms. Most metals' empty p shells aren't projected on, so their neighbours' counts and shares take in part of that weight.", "The empty d shell of Ba is projected on for the shares, and not for the counts.", "The d shells of Ba and La are wide enough to take in part of the neighbours' states, so their weight in the filled states and at the Fermi level can be too high.", "The f shell of La is empty in the free atom, so its count is mixed in from other states, and its weight in the filled states and at the Fermi level depends much on the projection.", "These states are calculated without spin–orbit coupling, which would split Ba 5p and Te 5p."], "values": {"filled_shells": {"Ba 5p": {"electrons_per_atom": 6.0, "centre_eV": -14.47, "lower_mark_eV": -14.6, "upper_mark_eV": -13.2}, "La 5d": {"electrons_per_atom": 2.2, "centre_eV": null, "lower_mark_eV": null, "upper_mark_eV": -0.3}, "La 4f": {"electrons_per_atom": 0.2, "centre_eV": -2.09, "lower_mark_eV": -4.1, "upper_mark_eV": -0.1}, "Te 5s": {"electrons_per_atom": 1.6, "centre_eV": -12.09, "lower_mark_eV": -12.7, "upper_mark_eV": -11.8}, "Te 5p": {"electrons_per_atom": 4.6, "centre_eV": -3.84, "lower_mark_eV": -4.7, "upper_mark_eV": -3.1}}, "states_at_the_fermi_level_per_eV_per_atom": 0.58, "mean_states_per_eV_per_atom_in_ranges_from_the_fermi_level": {"−1.5 to 0 eV": 0.25, "−0.3 to 0 eV": 0.46, "0 to 0.3 eV": 0.69, "0 to 1.5 eV": 3.35}, "shares_at_the_fermi_level_percent": {"La 5d": 63, "La 4f": 14, "Ba 5d": 10, "Te 5p": 6, "the rest": 6}, "states_at_the_fermi_level_per_eV_per_atom_of_its_element": {"Ba 5d": 0.48, "La 5d": 0.98, "La 4f": 0.22, "Te 5s": 0.003, "Te 5p": 0.065}}, "structure": {"cell": {"a": 9.364, "b": 13.155, "c": 4.62}, "sites": [["Ba", "2a", 0, 0, 0], ["La", "2b", 0.5, 0, 0], ["La", "4f", 0.25, 0.25, 0.5], ["Te", "4h", 0.2614, 0, 0.5], ["Te", "4i", 0, 0.2553, 0]], "relaxed_in": "r²SCAN+rVV10", "starting_structure": "a calculated one from the Alexandria database"}, "ground_state": {"method": "r²SCAN+rVV10", "program": "our DFT code", "energy_above_hull_meV_per_atom": 33, "magnetic_order": "none"}, "notes_on_the_results": {"notes": ["Part of La 5d lies far down, among the s bands, which pull its lower mark down to −8.4 eV, and can pull its centre too, which comes out at −2.99 eV, so neither is given as a value.", "Within 1.5 eV of the Fermi level the density of states, per eV and atom and averaged over about 0.1 eV, is highest (10.64) at +1.25 eV. It stays above half of that from +1.07 to +1.48 eV. Unaveraged, it is under 0.002, as in a gap or a very light band, from about −2.58 to −1.33 eV."]}, "run_times": {"this_property": ["Our DFT code, r²SCAN+rVV10 single point with density of states, 2 runs (8 atoms, 200 k-points, 1,134-point k-mesh for the density of states): 33 to 36 s each on 16 vCPUs (AMD EPYC).", "Of these, the runs added for the analysis of the shells (methods run: r²SCAN+rVV10) used 9.6 vCPU-minutes.", "Of these, the runs added for the analysis of the Fermi level (methods run: r²SCAN+rVV10) used 8.8 vCPU-minutes.", "A calculation may also rest on runs that weren't added for it."]}}